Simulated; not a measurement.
{"formula": "UCdBi2", "space_group": "P4/mmm", "property": "electric field gradients and quadrupole couplings", "method": {"name": "r²SCAN+rVV10", "program": "dft", "known_error": "In our tests on 74 crystals, none a known magnet or with a U, 83 quadrupole couplings lay typically 10% from the measured ones, but small ones can be far off, and in four salts with nearly degenerate d orbitals Fe's Mössbauer splittings were mostly 1.6 to 3 times too large."}, "notes": ["The gradients are for atoms at rest. Vzz is the tensor's principal value of largest size. A coupling is the size of eQVzz/h, for the isotope's tabulated quadrupole moment Q (Stone, IAEA, INDC(NDS)-0833, 2021, and for Bi arXiv:2503.19488). The gradients are calculated with harder PAW data than usual, which can change the gradients at elements other than Bi by about a tenth.", "Spin–orbit coupling is left out, which can move the gradients at and beside U and Bi. In our tests it moved some heavy elements' by next to nothing, and Bi's in Bi₂Se₃ by over half.", "The remaining notes are on the crystal's structure and ground state.", "A partly filled 5f shell has several states in r²SCAN, and a calculation can end in one that is up to 0.1 eV per atom above the lowest, with another gap and another ranking of the magnetic orders. In our tests, r²SCAN's volumes for metals with moments on uranium ran from 4% too small to 7% too large.", "DFT can miss strong correlation in the 5f bands of uranium, so the real states at the Fermi level may be quite different.", "r²SCAN+rVV10 can give a metal moments that are too large, or that the real one lacks, and can choose the wrong order."], "caution": "Some of these results are doubtful; see the notes after them.", "structure": {"cell": {"a": 5.104, "c": 4.165}, "sites": [["U", "1a", 0, 0, 0], ["Cd", "1c", 0.5, 0.5, 0], ["Bi", "2e", 0, 0.5, 0.5]], "relaxed_in": "r²SCAN+rVV10", "starting_structure": "a calculated one from the Alexandria database"}, "values": {"sites": {"U": {"Vzz_1e21_V_per_m2": null}, "Cd": {"Vzz_1e21_V_per_m2": 3.95, "asymmetry": 0.22}, "Bi": {"Vzz_1e21_V_per_m2": 91.3, "asymmetry": 0.34, "Vzz_axis": "at right angles to c", "isotope": "209Bi", "quadrupole_coupling_size_MHz": 932, "highest_NQR_line_MHz": 154}}}, "ground_state": {"method": "r²SCAN+rVV10", "program": "dft", "energy_above_hull_meV_per_atom": 14, "magnetic_order": "antiferromagnetic"}, "notes_on_the_results": {"notes": ["In 10²¹ V/m², Vzz comes out as −6.29 (asymmetry 0.63) at U. That isn't given as a value, since the f shell may be partly filled, and this calculation can't be relied on for which of its orbitals are filled.", "By Löwdin's projections, Bi's p orbital along the axis of Vzz holds 1.04 electrons, and the two across it 1.23 each on average. These counts move charge from anions to cations, so they compare only between sites with like neighbours, and to about 0.03 electron. In our tests an imbalance of under 0.2 electron followed the gradient poorly.", "At Cd, a coarser mesh of k-points may change the gradient by up to a quarter, or by 0.04 × 10²¹ V/m² where it is small.", "The gradients are those of the magnetic state, whose order, uneven filling of the orbitals or slight distortion can give a site a gradient or an asymmetry that the structure's symmetry forbids. Where it makes a site's atoms differ, the largest is given. Vzz runs from +86.7 to +91.3 at Bi. An NQR line leaves out the hyperfine field of that order, which would split it.", "The remaining notes are on the crystal's structure and ground state.", "The ground state's moments on uranium are the spins alone, without the orbital moments that spin–orbit coupling brings. The real moments on uranium, and their order, may be quite different, and in many such metals they vanish.", "In its magnetic order, a distortion strains the crystal by up to 0.3%, which is averaged out in the structure that is given."]}, "run_times": {"this_property": ["r²SCAN+rVV10 single point with electric field gradients, 2 runs (8 atoms, spin-polarised, 800 eV cutoff): 2.6 min (900 k-points) and 3.6 min (1,848 k-points) on 16 vCPUs (Intel Xeon).", "r²SCAN+rVV10 single point (8 atoms, 400 k-points, spin-polarised): 46 s on 16 vCPUs (Intel Xeon).", "Together these used 1.9 vCPU-hours."]}}